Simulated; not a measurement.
{"formula": "PtCu", "space_group": "R-3m", "property": "orbital make-up of the electronic states", "method": {"name": "r²SCAN, with Löwdin's projections of the states", "program": "our DFT code", "known_error": "In our tests on 61 crystals, our DFT code and VASP agreed within 0.05 eV on a centre and 1 point on a share nine times in ten, but another choice of orbitals often changes a share by 10 to 60% of itself, and typically moves a centre by 0.1 eV, or by 0.3 for an early metal's d and 0.7 for a metal's p."}, "notes": ["Our DFT code projects the states on free atoms' orbitals, made orthogonal by Löwdin's method, and our own script averages over energy, so counts and shares are approximate.", "A shell's centre is the mean energy of the middle 80% of its filled states, over all its element's atoms, and its marks are the means around their 10% and 90% points. Its count includes its share of the bonds, so a formally empty shell has one too.", "Energies are from the Fermi level, and states are counted down to −12 eV. A shell may have gaps between its marks, so its centre is a mean and needn't be a level. Weight in a distant band can pull a mark far out, and the centre too.", "Densities of states are of both spins, and are converged to about 5%, except beside narrow peaks and in dips. Those at the Fermi level are averaged over about 0.1 eV, so beside a steep edge they take in its tail.", "The rest of the states lies in shells that aren't named, such as most elements' outer s, or in no orbital, as between the atoms. Most metals' empty p shells aren't projected on, so their neighbours' counts and shares take in part of that weight.", "These states are calculated without spin–orbit coupling, which would split Pt 5d."], "caution": "The crystal's structure or ground state is in some doubt; see the notes after the results.", "structure": {"cell": {"a": 2.72, "c": 12.748}, "sites": [["Pt", "3a", 0, 0, 0], ["Cu", "3b", 0, 0, 0.5]], "relaxed_in": "r²SCAN", "starting_structure": "a calculated one from the Materials Project"}, "values": {"filled_shells": {"Pt 5d": {"electrons_per_atom": 9.1, "centre_eV": -3.49, "lower_mark_eV": -6.0, "upper_mark_eV": -0.8}, "Cu 3d": {"electrons_per_atom": 9.8, "centre_eV": -2.35, "lower_mark_eV": -4.1, "upper_mark_eV": -1.1}}, "states_at_the_fermi_level_per_eV_per_atom": 0.38, "mean_states_per_eV_per_atom_in_ranges_from_the_fermi_level": {"−1.5 to 0 eV": 1.38, "−0.3 to 0 eV": 0.45, "0 to 0.3 eV": 0.37, "0 to 1.5 eV": 0.34}, "shares_at_the_fermi_level_percent": {"Pt 5d": 64, "Cu 3d": 14, "the rest": 21}, "states_at_the_fermi_level_per_eV_per_atom_of_its_element": {"Pt 5d": 0.49, "Cu 3d": 0.11}}, "ground_state": {"method": "r²SCAN", "program": "our DFT code", "energy_above_hull_meV_per_atom": 0, "magnetic_order": "none"}, "notes_on_the_results": {"notes": ["Within 1.5 eV of the Fermi level the density of states, per eV and atom and averaged over about 0.1 eV, is highest (2.13) at −1.25 eV. Within 1.5 eV of the Fermi level it is lowest (0.30) at the upper end of that range.", "The remaining notes are on the crystal's structure and ground state.", "Learned potentials relaxed some other structures of this formula and put them higher, and DFT didn't calculate them, so one may still be lower."]}, "run_times": {"this_property": ["Our DFT code, r²SCAN single point with density of states (2 atoms, 15×15×15 k-mesh, 28×28×28 k-mesh for the density of states): 17 s on 4 vCPUs (AMD EPYC)."]}}